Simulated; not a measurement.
{"material": "amorphous Y₀.₇P₀.₃O₁.₈ on GaN", "family": "amorphous insulators on GaN and silicon carbide", "design": {"channel": "GaN", "host": "Y", "guest": "P", "share": 0.3, "nitrogen": 0}, "what": "one periodic stack of amorphous Y₀.₇P₀.₃O₁.₈ and GaN(0001), with two interfaces", "formula": "Ga120Y28H18N120O81P12", "method": "Quenched from the melt with the learned potential PET-MAD, and partly relaxed in r²SCAN with the channel's inner planes held. The barriers use this stack's line-up, HSE06 edges for the channel, and dielectric-dependent PBE0 edges for the vibrating glass. The channel is two mirrored halves, whose backs are capped with hydrogen and face each other across a gap.", "check_against_measurements": {"summary": "Barriers for holes were compared with 18 photoemission values from three groups, mostly of simple oxides on GaN. A change of insulator within one group's values was 0.63 eV off, against 1.03 eV for predicting no change, but among the metal oxides alone it was hardly better than predicting no change. Barriers for electrons failed the same check (1.6 eV off, no better than no change), and oxynitrides, the interface's own dipole and the other properties are unchecked.", "properties": {"barrier for holes": {"bar": "missed, with an error in a change of 0.63 eV, where 0.5 was allowed and predicting no change gives 1.03", "least_change_taken_as_resolved": "0.65 eV"}}, "failed": {"barrier for electrons": "an error in a change of 1.63 eV, against a bar of 0.50 and 1.60 for predicting no change"}}, "known_limit": "Against 12 measured cases on GaN and SiC, ten of this method's conduction edges were within about 0.8 eV, as often high as low. MgO's was about 3 eV too low, and that of an oxide of Al and Ti 1.5 eV too high. So a change in the barrier for electrons between insulators was no better than predicting none.", "caveats": ["By our own rule, a cell is partly crystallised if its cations' strongest Bragg peak is over half a perfect crystal's. Glassy ones have 0.15 to 0.4 of it, and some lie between.", "The hybrid's gaps of these glasses can miss those of real films by about 2 eV either way. Silica's is 9.9 eV against a measured 8.9 (Afanas'ev and Stesmans, 2000), and MgO's barriers on GaN are 2.3 eV for holes and 0.1 for electrons, against a measured 1.2 and 2.8 (Supardan and colleagues, 2019)."], "quench_ps": 13.8, "partly_crystallised": false, "strongest_bragg_peak_of_the_cations": 0.213, "barriers_ev": {"electrons": 2.807, "holes": 1.098}, "r2scan_gap_at_one_k_point_ev": 2.362, "largest_force_left_ev_angstrom": 0.133, "structure_from_learned_potential": {"lattice_angstrom": [[9.567, 5.524, 0.0], [-9.567, 5.524, 0.0], [0.0, 0.0, 47.388]], "sites_fractional": [["Ga", 0.0087, 0.5041, 0.5903], ["Ga", 0.1668, 0.8289, 0.5901], ["Ga", 0.9998, 0.9973, 0.5958], ["Ga", 0.1653, 0.33, 0.5906], ["Ga", 0.3428, 0.668, 0.5883], ["Ga", 0.3375, 0.1676, 0.5916], ["Ga", 0.5009, 0.5004, 0.5921], ["Ga", 0.6718, 0.8468, 0.5922], ["Ga", 0.5042, 0.0044, 0.5926], ["Ga", 0.6728, 0.3411, 0.594], ["Ga", 0.839, 0.6703, 0.5937], ["Ga", 0.8356, 0.166, 0.5911], ["N", 0.1749, 0.6655, 0.5767], ["N", 0.3353, 1.0, 0.5787], ["N", 0.1681, 0.1636, 0.5801], ["N", 0.3339, 0.4958, 0.5781], ["N", 0.5025, 0.8398, 0.5775], ["N", 0.504, 0.3365, 0.5791], ["N", 0.6676, 0.6715, 0.5805], ["N", 0.844, 0.0061, 0.5778], ["N", 0.6701, 0.1714, 0.5797], ["N", 0.8401, 0.5041, 0.5791], ["N", 0.0017, 0.8357, 0.5785], ["N", 0.0019, 0.3336, 0.5771], ["Ga", 0.1672, 0.6663, 0.5362], ["Ga", 0.3338, 0.9998, 0.5374], ["Ga", 0.1657, 0.1647, 0.538], ["Ga", 0.3332, 0.4987, 0.5367], ["Ga", 0.5011, 0.8354, 0.5367], ["Ga", 0.5008, 0.3338, 0.5375], ["Ga", 0.6673, 0.6678, 0.5382], ["Ga", 0.8357, 0.0011, 0.5373], ["Ga", 0.6672, 0.1675, 0.5378], ["Ga", 0.834, 0.5007, 0.5377], ["Ga", 0.9995, 0.8341, 0.5377], ["Ga", 0.9999, 0.3332, 0.5366], ["N", 0.0, 0.5, 0.5238], ["N", 0.1667, 0.8333, 0.5238], ["N", 0.0, 0.0, 0.5238], ["N", 0.1667, 0.3333, 0.5238], ["N", 0.3333, 0.6667, 0.5238], ["N", 0.3333, 0.1667, 0.5238], ["N", 0.5, 0.5, 0.5238], ["N", 0.6667, 0.8333, 0.5238], ["N", 0.5, 0.0, 0.5238], ["N", 0.6667, 0.3333, 0.5238], ["N", 0.8333, 0.6667, 0.5238], ["N", 0.8333, 0.1667, 0.5238], ["Ga", 0.0, 0.5, 0.4825], ["Ga", 0.1667, 0.8333, 0.4825], ["Ga", 0.0, 0.0, 0.4825], ["Ga", 0.1667, 0.3333, 0.4825], ["Ga", 0.3333, 0.6667, 0.4825], ["Ga", 0.3333, 0.1667, 0.4825], ["Ga", 0.5, 0.5, 0.4825], ["Ga", 0.6667, 0.8333, 0.4825], ["Ga", 0.5, 0.0, 0.4825], ["Ga", 0.6667, 0.3333, 0.4825], ["Ga", 0.8333, 0.6667, 0.4825], ["Ga", 0.8333, 0.1667, 0.4825], ["N", 0.1667, 0.6667, 0.469], ["N", 0.3333, 1.0, 0.469], ["N", 0.1667, 0.1667, 0.469], ["N", 0.3333, 0.5, 0.469], ["N", 0.5, 0.8333, 0.469], ["N", 0.5, 0.3333, 0.469], ["N", 0.6667, 0.6667, 0.469], ["N", 0.8333, 1.0, 0.469], ["N", 0.6667, 0.1667, 0.469], ["N", 0.8333, 0.5, 0.469], ["N", 0.0, 0.8333, 0.469], ["N", 1.0, 0.3333, 0.469], ["Ga", 0.1667, 0.6667, 0.4277], ["Ga", 0.3333, 1.0, 0.4277], ["Ga", 0.1667, 0.1667, 0.4277], ["Ga", 0.3333, 0.5, 0.4277], ["Ga", 0.5, 0.8333, 0.4277], ["Ga", 0.5, 0.3333, 0.4277], ["Ga", 0.6667, 0.6667, 0.4277], ["Ga", 0.8333, 1.0, 0.4277], ["Ga", 0.6667, 0.1667, 0.4277], ["Ga", 0.8333, 0.5, 0.4277], ["Ga", 0.0, 0.8333, 0.4277], ["Ga", 1.0, 0.3333, 0.4277], ["N", 0.0, 0.5, 0.4142], ["N", 0.1667, 0.8333, 0.4142], ["N", 0.0, 0.0, 0.4142], ["N", 0.1667, 0.3333, 0.4142], ["N", 0.3333, 0.6667, 0.4142], ["N", 0.3333, 0.1667, 0.4142], ["N", 0.5, 0.5, 0.4142], ["N", 0.6667, 0.8333, 0.4142], ["N", 0.5, 0.0, 0.4142], ["N", 0.6667, 0.3333, 0.4142], ["N", 0.8333, 0.6667, 0.4142], ["N", 0.8333, 0.1667, 0.4142], ["Ga", 0.0, 0.5, 0.3729], ["Ga", 0.1667, 0.8333, 0.3729], ["Ga", 0.0, 0.0, 0.3729], ["Ga", 0.1667, 0.3333, 0.3729], ["Ga", 0.3333, 0.6667, 0.3729], ["Ga", 0.3333, 0.1667, 0.3729], ["Ga", 0.5, 0.5, 0.3729], ["Ga", 0.6667, 0.8333, 0.3729], ["Ga", 0.5, 0.0, 0.3729], ["Ga", 0.6667, 0.3333, 0.3729], ["Ga", 0.8333, 0.6667, 0.3729], ["Ga", 0.8333, 0.1667, 0.3729], ["N", 0.1667, 0.6667, 0.3594], ["N", 0.3333, 1.0, 0.3594], ["N", 0.1667, 0.1667, 0.3594], ["N", 0.3333, 0.5, 0.3594], ["N", 0.5, 0.8333, 0.3594], ["N", 0.5, 0.3333, 0.3594], ["N", 0.6667, 0.6667, 0.3594], ["N", 0.8333, 1.0, 0.3594], ["N", 0.6667, 0.1667, 0.3594], ["N", 0.8333, 0.5, 0.3594], ["N", 0.0, 0.8333, 0.3594], ["N", 1.0, 0.3333, 0.3594], ["H", 0.3333, 1.0, 0.3378], ["H", 0.1667, 0.1667, 0.3378], ["H", 0.3333, 0.5, 0.3378], ["H", 0.5, 0.8333, 0.3378], ["H", 0.6667, 0.6667, 0.3378], ["H", 0.6667, 0.1667, 0.3378], ["H", 0.8333, 0.5, 0.3378], ["H", 0.0, 0.8333, 0.3378], ["H", 1.0, 0.3333, 0.3378], ["Ga", 0.0026, 0.5011, 0.9976], ["Ga", 0.1682, 0.8332, 0.9981], ["Ga", 0.9852, 0.981, 0.0042], ["Ga", 0.1657, 0.3284, 0.9971], ["Ga", 0.3361, 0.666, 0.0065], ["Ga", 0.3267, 0.1587, 0.9972], ["Ga", 0.5016, 0.4971, 0.9985], ["Ga", 0.6653, 0.8304, 0.0003], ["Ga", 0.4998, 0.0008, 0.0017], ["Ga", 0.6688, 0.3357, 0.0002], ["Ga", 0.843, 0.6874, 0.0006], ["Ga", 0.8348, 0.1668, 0.9996], ["N", 0.1686, 0.6673, 0.0127], ["N", 0.3313, 0.9987, 0.0133], ["N", 0.1591, 0.1585, 0.012], ["N", 0.3335, 0.496, 0.0127], ["N", 0.5001, 0.8333, 0.0152], ["N", 0.4952, 0.3272, 0.0121], ["N", 0.6658, 0.6633, 0.0135], ["N", 0.8277, 0.9981, 0.0147], ["N", 0.6691, 0.1691, 0.0137], ["N", 0.8372, 0.5093, 0.0113], ["N", 0.0114, 0.8314, 0.0174], ["N", 0.0027, 0.3348, 0.0125], ["Ga", 0.1651, 0.6672, 0.0548], ["Ga", 0.332, 0.9999, 0.0543], ["Ga", 0.1665, 0.166, 0.054], ["Ga", 0.3332, 0.4976, 0.0549], ["Ga", 0.5013, 0.8346, 0.056], ["Ga", 0.499, 0.3317, 0.0539], ["Ga", 0.6666, 0.6659, 0.0546], ["Ga", 0.8322, 0.0003, 0.0554], ["Ga", 0.6676, 0.1673, 0.0547], ["Ga", 0.8344, 0.5018, 0.0537], ["Ga", 0.0016, 0.8326, 0.0568], ["Ga", 0.0007, 0.3337, 0.0538], ["N", 0.0, 0.5, 0.0683], ["N", 0.1667, 0.8333, 0.0683], ["N", 0.0, 0.0, 0.0683], ["N", 0.1667, 0.3333, 0.0683], ["N", 0.3333, 0.6667, 0.0683], ["N", 0.3333, 0.1667, 0.0683], ["N", 0.5, 0.5, 0.0683], ["N", 0.6667, 0.8333, 0.0683], ["N", 0.5, 0.0, 0.0683], ["N", 0.6667, 0.3333, 0.0683], ["N", 0.8333, 0.6667, 0.0683], ["N", 0.8333, 0.1667, 0.0683], ["Ga", 0.0, 0.5, 0.1096], ["Ga", 0.1667, 0.8333, 0.1096], ["Ga", 0.0, 0.0, 0.1096], ["Ga", 0.1667, 0.3333, 0.1096], ["Ga", 0.3333, 0.6667, 0.1096], ["Ga", 0.3333, 0.1667, 0.1096], ["Ga", 0.5, 0.5, 0.1096], ["Ga", 0.6667, 0.8333, 0.1096], ["Ga", 0.5, 0.0, 0.1096], ["Ga", 0.6667, 0.3333, 0.1096], ["Ga", 0.8333, 0.6667, 0.1096], ["Ga", 0.8333, 0.1667, 0.1096], ["N", 0.1667, 0.6667, 0.1231], ["N", 0.3333, 1.0, 0.1231], ["N", 0.1667, 0.1667, 0.1231], ["N", 0.3333, 0.5, 0.1231], ["N", 0.5, 0.8333, 0.1231], ["N", 0.5, 0.3333, 0.1231], ["N", 0.6667, 0.6667, 0.1231], ["N", 0.8333, 1.0, 0.1231], ["N", 0.6667, 0.1667, 0.1231], ["N", 0.8333, 0.5, 0.1231], ["N", 0.0, 0.8333, 0.1231], ["N", 1.0, 0.3333, 0.1231], ["Ga", 0.1667, 0.6667, 0.1644], ["Ga", 0.3333, 1.0, 0.1644], ["Ga", 0.1667, 0.1667, 0.1644], ["Ga", 0.3333, 0.5, 0.1644], ["Ga", 0.5, 0.8333, 0.1644], ["Ga", 0.5, 0.3333, 0.1644], ["Ga", 0.6667, 0.6667, 0.1644], ["Ga", 0.8333, 1.0, 0.1644], ["Ga", 0.6667, 0.1667, 0.1644], ["Ga", 0.8333, 0.5, 0.1644], ["Ga", 0.0, 0.8333, 0.1644], ["Ga", 1.0, 0.3333, 0.1644], ["N", 0.0, 0.5, 0.1779], ["N", 0.1667, 0.8333, 0.1779], ["N", 0.0, 0.0, 0.1779], ["N", 0.1667, 0.3333, 0.1779], ["N", 0.3333, 0.6667, 0.1779], ["N", 0.3333, 0.1667, 0.1779], ["N", 0.5, 0.5, 0.1779], ["N", 0.6667, 0.8333, 0.1779], ["N", 0.5, 0.0, 0.1779], ["N", 0.6667, 0.3333, 0.1779], ["N", 0.8333, 0.6667, 0.1779], ["N", 0.8333, 0.1667, 0.1779], ["Ga", 0.0, 0.5, 0.2192], ["Ga", 0.1667, 0.8333, 0.2192], ["Ga", 0.0, 0.0, 0.2192], ["Ga", 0.1667, 0.3333, 0.2192], ["Ga", 0.3333, 0.6667, 0.2192], ["Ga", 0.3333, 0.1667, 0.2192], ["Ga", 0.5, 0.5, 0.2192], ["Ga", 0.6667, 0.8333, 0.2192], ["Ga", 0.5, 0.0, 0.2192], ["Ga", 0.6667, 0.3333, 0.2192], ["Ga", 0.8333, 0.6667, 0.2192], ["Ga", 0.8333, 0.1667, 0.2192], ["N", 0.1667, 0.6667, 0.2327], ["N", 0.3333, 1.0, 0.2327], ["N", 0.1667, 0.1667, 0.2327], ["N", 0.3333, 0.5, 0.2327], ["N", 0.5, 0.8333, 0.2327], ["N", 0.5, 0.3333, 0.2327], ["N", 0.6667, 0.6667, 0.2327], ["N", 0.8333, 1.0, 0.2327], ["N", 0.6667, 0.1667, 0.2327], ["N", 0.8333, 0.5, 0.2327], ["N", 0.0, 0.8333, 0.2327], ["N", 1.0, 0.3333, 0.2327], ["H", 0.3333, 1.0, 0.2543], ["H", 0.1667, 0.1667, 0.2543], ["H", 0.3333, 0.5, 0.2543], ["H", 0.5, 0.8333, 0.2543], ["H", 0.6667, 0.6667, 0.2543], ["H", 0.6667, 0.1667, 0.2543], ["H", 0.8333, 0.5, 0.2543], ["H", 0.0, 0.8333, 0.2543], ["H", 1.0, 0.3333, 0.2543], ["O", 0.3535, 0.1697, 0.6311], ["Y", 0.7861, 0.9153, 0.6607], ["O", 0.0376, 0.1377, 0.9148], ["O", 0.7737, 0.5601, 0.9352], ["O", 0.8401, 0.7547, 0.6842], ["O", 0.9398, 0.5268, 0.8208], ["O", 0.6403, 0.8916, 0.7925], ["O", 0.0018, 0.3469, 0.6727], ["O", 0.1211, 0.9324, 0.7064], ["O", 0.1434, 0.8323, 0.959], ["O", 0.2707, 0.6192, 0.8127], ["O", 0.1881, 0.1065, 0.8538], ["O", 0.4991, 0.6208, 0.8239], ["Y", 0.0517, 0.9673, 0.9416], ["O", 0.5959, 0.6947, 0.7343], ["Y", 0.8474, 0.1062, 0.7759], ["O", 0.3782, 0.5267, 0.7793], ["O", 0.6774, 0.3666, 0.6321], ["Y", 0.926, 0.8426, 0.7246], ["O", 0.4441, 0.1261, 0.7489], ["O", 0.2965, 0.133, 0.958], ["Y", 0.0185, 0.6421, 0.9241], ["O", 0.2016, 0.5067, 0.9115], ["O", 0.1322, 0.3139, 0.6304], ["Y", 0.0367, 0.8288, 0.6594], ["Y", 0.6284, 0.6672, 0.9318], ["Y", 0.7021, 0.5411, 0.6631], ["O", 0.0732, 0.2299, 0.7726], ["O", 0.6717, 0.0041, 0.7367], ["O", 0.4469, 0.1832, 0.86], ["O", 0.2736, 0.393, 0.8253], ["P", 0.2973, 0.0889, 0.8703], ["P", 0.8954, 0.048, 0.8997], ["O", 0.5765, 0.3724, 0.7699], ["P", 0.8769, 0.4828, 0.8506], ["O", 0.8728, 0.0031, 0.711], ["O", 0.0428, 0.8007, 0.767], ["Y", 0.4199, 0.7057, 0.7171], ["O", 0.7203, 0.2009, 0.7849], ["P", 0.4486, 0.6022, 0.6493], ["O", 0.8411, 0.1586, 0.961], ["Y", 0.3579, 0.3308, 0.9303], ["O", 0.3999, 0.8398, 0.688], ["P", 0.3159, 0.6585, 0.9046], ["O", 0.9548, 0.611, 0.871], ["O", 0.8831, 0.2292, 0.7252], ["Y", 0.3684, 0.8432, 0.8445], ["Y", 0.73, 0.923, 0.8372], ["O", 0.5336, 0.0341, 0.9074], ["Y", 0.5162, 0.9967, 0.7757], ["O", 0.9122, 0.0853, 0.8171], ["Y", 0.5763, 0.5267, 0.8587], ["O", 0.1425, 0.7729, 0.6262], ["O", 0.9664, 0.5231, 0.7563], ["Y", 0.1816, 0.6966, 0.7747], ["O", 0.2501, 0.9305, 0.8667], ["O", 0.2101, 0.5307, 0.7298], ["O", 0.8936, 0.8446, 0.9727], ["O", 0.6824, 0.3275, 0.9616], ["P", 0.4028, 0.088, 0.6492], ["O", 0.9126, 0.0037, 0.8705], ["O", 0.7276, 0.069, 0.6847], ["O", 0.0554, 0.492, 0.629], ["Y", 0.2445, 0.7097, 0.6574], ["Y", 0.6509, 0.192, 0.8766], ["O", 0.3913, 0.3108, 0.7323], ["P", 0.9363, 0.8054, 0.7873], ["O", 0.4707, 0.4915, 0.633], ["O", 0.8416, 0.6717, 0.6319], ["O", 0.0252, 0.5086, 0.9595], ["O", 0.7175, 0.4411, 0.8487], ["O", 0.3323, 0.88, 0.8017], ["Y", 0.7916, 0.4233, 0.7845], ["O", 0.3476, 0.6766, 0.8729], ["O", 0.837, 0.3885, 0.9181], ["Y", 0.621, 0.6941, 0.7768], ["O", 0.0135, 0.8284, 0.9084], ["Y", 0.0071, 0.3276, 0.9343], ["O", 0.6257, 0.8106, 0.9633], ["O", 0.4983, 0.0483, 0.6318], ["O", 0.4526, 0.7145, 0.9213], ["O", 0.8728, 0.2331, 0.6298], ["Y", 0.3496, 0.9779, 0.9314], ["P", 0.0214, 0.3471, 0.6413], ["Y", 0.2376, 0.3667, 0.7475], ["O", 0.4877, 0.9869, 0.9638], ["O", 0.5889, 0.9968, 0.8489], ["O", 0.7828, 0.4264, 0.6883], ["P", 0.7877, 0.0799, 0.7147], ["O", 0.8736, 0.3515, 0.8611], ["P", 0.716, 0.3987, 0.9325], ["O", 0.7471, 0.735, 0.8568], ["Y", 0.6551, 0.9918, 0.9382], ["O", 0.684, 0.9319, 0.6255], ["O", 0.5864, 0.322, 0.914], ["Y", 0.7169, 0.2465, 0.663], ["Y", 0.9747, 0.8282, 0.8636], ["O", 0.592, 0.6957, 0.6629], ["O", 0.5009, 0.4886, 0.9599], ["O", 0.3183, 0.2148, 0.7806], ["Y", 0.1363, 0.1671, 0.812], ["O", 0.9774, 0.972, 0.6347], ["O", 0.821, 0.1343, 0.9003], ["Y", 0.3319, 0.9707, 0.7104], ["O", 0.8052, 0.6579, 0.7909], ["O", 0.2871, 0.1146, 0.9025], ["P", 0.3475, 0.5362, 0.8115], ["O", 0.4973, 0.5036, 0.9], ["O", 0.2769, 0.9593, 0.6616], ["P", 0.4348, 0.2573, 0.7583], ["O", 0.0045, 0.8793, 0.8148], ["O", 0.8754, 0.8859, 0.7704], ["O", 0.3513, 0.8296, 0.7454], ["O", 0.0795, 0.6676, 0.6853], ["O", 0.1788, 0.3225, 0.9586], ["O", 0.807, 0.9157, 0.9182], ["O", 0.3997, 0.6762, 0.6276], ["Y", 0.9876, 0.4776, 0.7114], ["O", 0.2493, 0.7511, 0.9131], ["O", 0.339, 0.5547, 0.6727], ["O", 0.4884, 0.1666, 0.6755]]}, "structure_after_r2scan": {"lattice_angstrom": [[9.567, 5.524, 0.0], [-9.567, 5.524, 0.0], [0.0, 0.0, 47.388]], "sites_fractional": [["Ga", 0.0052, 0.5018, 0.5906], ["Ga", 0.1658, 0.8292, 0.5913], ["Ga", 0.997, 0.9964, 0.5959], ["Ga", 0.1633, 0.3292, 0.591], ["Ga", 0.34, 0.6667, 0.5886], ["Ga", 0.3341, 0.164, 0.5921], ["Ga", 0.498, 0.4985, 0.5919], ["Ga", 0.6688, 0.8452, 0.5919], ["Ga", 0.5008, 0.0015, 0.5938], ["Ga", 0.6711, 0.3396, 0.5937], ["Ga", 0.8381, 0.6693, 0.5936], ["Ga", 0.8323, 0.1638, 0.5918], ["N", 0.1717, 0.6648, 0.5775], ["N", 0.334, 0.9986, 0.5786], ["N", 0.1661, 0.1633, 0.5802], ["N", 0.3315, 0.495, 0.5781], ["N", 0.4993, 0.8379, 0.5775], ["N", 0.5008, 0.334, 0.5793], ["N", 0.6658, 0.6699, 0.5806], ["N", 0.8416, 0.0051, 0.5778], ["N", 0.6668, 0.1685, 0.5801], ["N", 0.8384, 0.5031, 0.5788], ["N", 0.0013, 0.8355, 0.5788], ["N", 0.9994, 0.3322, 0.5775], ["Ga", 0.1669, 0.6666, 0.5367], ["Ga", 0.3337, 0.9995, 0.5376], ["Ga", 0.1655, 0.1648, 0.5382], ["Ga", 0.3329, 0.4987, 0.5368], ["Ga", 0.5006, 0.8353, 0.5368], ["Ga", 0.5003, 0.3333, 0.5377], ["Ga", 0.6672, 0.6677, 0.5383], ["Ga", 0.8357, 0.0013, 0.5373], ["Ga", 0.6665, 0.1668, 0.5382], ["Ga", 0.8339, 0.5007, 0.5377], ["Ga", 0.9998, 0.8343, 0.5379], ["Ga", 0.9996, 0.333, 0.5369], ["N", 0.0, 0.5, 0.5238], ["N", 0.1667, 0.8333, 0.5238], ["N", 0.0, 0.0, 0.5238], ["N", 0.1667, 0.3333, 0.5238], ["N", 0.3333, 0.6667, 0.5238], ["N", 0.3333, 0.1667, 0.5238], ["N", 0.5, 0.5, 0.5238], ["N", 0.6667, 0.8333, 0.5238], ["N", 0.5, 0.0, 0.5238], ["N", 0.6667, 0.3333, 0.5238], ["N", 0.8333, 0.6667, 0.5238], ["N", 0.8333, 0.1667, 0.5238], ["Ga", 0.0, 0.5, 0.4825], ["Ga", 0.1667, 0.8333, 0.4825], ["Ga", 0.0, 0.0, 0.4825], ["Ga", 0.1667, 0.3333, 0.4825], ["Ga", 0.3333, 0.6667, 0.4825], ["Ga", 0.3333, 0.1667, 0.4825], ["Ga", 0.5, 0.5, 0.4825], ["Ga", 0.6667, 0.8333, 0.4825], ["Ga", 0.5, 0.0, 0.4825], ["Ga", 0.6667, 0.3333, 0.4825], ["Ga", 0.8333, 0.6667, 0.4825], ["Ga", 0.8333, 0.1667, 0.4825], ["N", 0.1667, 0.6667, 0.469], ["N", 0.3333, 1.0, 0.469], ["N", 0.1667, 0.1667, 0.469], ["N", 0.3333, 0.5, 0.469], ["N", 0.5, 0.8333, 0.469], ["N", 0.5, 0.3333, 0.469], ["N", 0.6667, 0.6667, 0.469], ["N", 0.8333, 1.0, 0.469], ["N", 0.6667, 0.1667, 0.469], ["N", 0.8333, 0.5, 0.469], ["N", 0.0, 0.8333, 0.469], ["N", 1.0, 0.3333, 0.469], ["Ga", 0.1667, 0.6667, 0.4277], ["Ga", 0.3333, 1.0, 0.4277], ["Ga", 0.1667, 0.1667, 0.4277], ["Ga", 0.3333, 0.5, 0.4277], ["Ga", 0.5, 0.8333, 0.4277], ["Ga", 0.5, 0.3333, 0.4277], ["Ga", 0.6667, 0.6667, 0.4277], ["Ga", 0.8333, 1.0, 0.4277], ["Ga", 0.6667, 0.1667, 0.4277], ["Ga", 0.8333, 0.5, 0.4277], ["Ga", 0.0, 0.8333, 0.4277], ["Ga", 1.0, 0.3333, 0.4277], ["N", 0.0, 0.5, 0.4142], ["N", 0.1667, 0.8333, 0.4142], ["N", 0.0, 0.0, 0.4142], ["N", 0.1667, 0.3333, 0.4142], ["N", 0.3333, 0.6667, 0.4142], ["N", 0.3333, 0.1667, 0.4142], ["N", 0.5, 0.5, 0.4142], ["N", 0.6667, 0.8333, 0.4142], ["N", 0.5, 0.0, 0.4142], ["N", 0.6667, 0.3333, 0.4142], ["N", 0.8333, 0.6667, 0.4142], ["N", 0.8333, 0.1667, 0.4142], ["Ga", 0.0, 0.5, 0.3729], ["Ga", 0.1667, 0.8333, 0.3729], ["Ga", 0.0, 0.0, 0.3729], ["Ga", 0.1667, 0.3333, 0.3729], ["Ga", 0.3333, 0.6667, 0.3729], ["Ga", 0.3333, 0.1667, 0.3729], ["Ga", 0.5, 0.5, 0.3729], ["Ga", 0.6667, 0.8333, 0.3729], ["Ga", 0.5, 0.0, 0.3729], ["Ga", 0.6667, 0.3333, 0.3729], ["Ga", 0.8333, 0.6667, 0.3729], ["Ga", 0.8333, 0.1667, 0.3729], ["N", 0.1667, 0.6667, 0.3594], ["N", 0.3333, 1.0, 0.3594], ["N", 0.1667, 0.1667, 0.3594], ["N", 0.3333, 0.5, 0.3594], ["N", 0.5, 0.8333, 0.3594], ["N", 0.5, 0.3333, 0.3594], ["N", 0.6667, 0.6667, 0.3594], ["N", 0.8333, 1.0, 0.3594], ["N", 0.6667, 0.1667, 0.3594], ["N", 0.8333, 0.5, 0.3594], ["N", 0.0, 0.8333, 0.3594], ["N", 1.0, 0.3333, 0.3594], ["H", 0.3333, 1.0, 0.3378], ["H", 0.1667, 0.1667, 0.3378], ["H", 0.3333, 0.5, 0.3378], ["H", 0.5, 0.8333, 0.3378], ["H", 0.6667, 0.6667, 0.3378], ["H", 0.6667, 0.1667, 0.3378], ["H", 0.8333, 0.5, 0.3378], ["H", 0.0, 0.8333, 0.3378], ["H", 1.0, 0.3333, 0.3378], ["Ga", 0.005, 0.5028, 0.999], ["Ga", 0.1679, 0.8358, 0.999], ["Ga", 0.985, 0.982, 0.0043], ["Ga", 0.1623, 0.3271, 0.9987], ["Ga", 0.3346, 0.667, 0.0062], ["Ga", 0.3251, 0.1601, 0.9962], ["Ga", 0.4997, 0.4989, 0.998], ["Ga", 0.6642, 0.8318, 0.9998], ["Ga", 0.4963, 0.0001, 0.0002], ["Ga", 0.6673, 0.3367, 0.9968], ["Ga", 0.8424, 0.6887, 0.0003], ["Ga", 0.8327, 0.167, 0.9994], ["N", 0.169, 0.6703, 0.0137], ["N", 0.3314, 0.0016, 0.0132], ["N", 0.1588, 0.1581, 0.0126], ["N", 0.3316, 0.4967, 0.0128], ["N", 0.4991, 0.8348, 0.0148], ["N", 0.496, 0.3289, 0.0109], ["N", 0.6653, 0.6647, 0.0132], ["N", 0.827, 0.9992, 0.0146], ["N", 0.6663, 0.171, 0.0123], ["N", 0.8348, 0.508, 0.0101], ["N", 0.0091, 0.8314, 0.0176], ["N", 0.9996, 0.3339, 0.0133], ["Ga", 0.1656, 0.6678, 0.0551], ["Ga", 0.3324, 0.0005, 0.0541], ["Ga", 0.1666, 0.1655, 0.0541], ["Ga", 0.3332, 0.498, 0.0549], ["Ga", 0.5012, 0.8351, 0.0556], ["Ga", 0.4993, 0.3317, 0.0531], ["Ga", 0.6664, 0.6661, 0.0544], ["Ga", 0.832, 0.0005, 0.0553], ["Ga", 0.6668, 0.1679, 0.0539], ["Ga", 0.833, 0.5011, 0.0533], ["Ga", 0.0013, 0.8325, 0.0569], ["Ga", 1.0, 0.3331, 0.0543], ["N", 0.0, 0.5, 0.0683], ["N", 0.1667, 0.8333, 0.0683], ["N", 0.0, 0.0, 0.0683], ["N", 0.1667, 0.3333, 0.0683], ["N", 0.3333, 0.6667, 0.0683], ["N", 0.3333, 0.1667, 0.0683], ["N", 0.5, 0.5, 0.0683], ["N", 0.6667, 0.8333, 0.0683], ["N", 0.5, 0.0, 0.0683], ["N", 0.6667, 0.3333, 0.0683], ["N", 0.8333, 0.6667, 0.0683], ["N", 0.8333, 0.1667, 0.0683], ["Ga", 0.0, 0.5, 0.1096], ["Ga", 0.1667, 0.8333, 0.1096], ["Ga", 0.0, 0.0, 0.1096], ["Ga", 0.1667, 0.3333, 0.1096], ["Ga", 0.3333, 0.6667, 0.1096], ["Ga", 0.3333, 0.1667, 0.1096], ["Ga", 0.5, 0.5, 0.1096], ["Ga", 0.6667, 0.8333, 0.1096], ["Ga", 0.5, 0.0, 0.1096], ["Ga", 0.6667, 0.3333, 0.1096], ["Ga", 0.8333, 0.6667, 0.1096], ["Ga", 0.8333, 0.1667, 0.1096], ["N", 0.1667, 0.6667, 0.1231], ["N", 0.3333, 1.0, 0.1231], ["N", 0.1667, 0.1667, 0.1231], ["N", 0.3333, 0.5, 0.1231], ["N", 0.5, 0.8333, 0.1231], ["N", 0.5, 0.3333, 0.1231], ["N", 0.6667, 0.6667, 0.1231], ["N", 0.8333, 1.0, 0.1231], ["N", 0.6667, 0.1667, 0.1231], ["N", 0.8333, 0.5, 0.1231], ["N", 0.0, 0.8333, 0.1231], ["N", 1.0, 0.3333, 0.1231], ["Ga", 0.1667, 0.6667, 0.1644], ["Ga", 0.3333, 1.0, 0.1644], ["Ga", 0.1667, 0.1667, 0.1644], ["Ga", 0.3333, 0.5, 0.1644], ["Ga", 0.5, 0.8333, 0.1644], ["Ga", 0.5, 0.3333, 0.1644], ["Ga", 0.6667, 0.6667, 0.1644], ["Ga", 0.8333, 1.0, 0.1644], ["Ga", 0.6667, 0.1667, 0.1644], ["Ga", 0.8333, 0.5, 0.1644], ["Ga", 0.0, 0.8333, 0.1644], ["Ga", 1.0, 0.3333, 0.1644], ["N", 0.0, 0.5, 0.1779], ["N", 0.1667, 0.8333, 0.1779], ["N", 0.0, 0.0, 0.1779], ["N", 0.1667, 0.3333, 0.1779], ["N", 0.3333, 0.6667, 0.1779], ["N", 0.3333, 0.1667, 0.1779], ["N", 0.5, 0.5, 0.1779], ["N", 0.6667, 0.8333, 0.1779], ["N", 0.5, 0.0, 0.1779], ["N", 0.6667, 0.3333, 0.1779], ["N", 0.8333, 0.6667, 0.1779], ["N", 0.8333, 0.1667, 0.1779], ["Ga", 0.0, 0.5, 0.2192], ["Ga", 0.1667, 0.8333, 0.2192], ["Ga", 0.0, 0.0, 0.2192], ["Ga", 0.1667, 0.3333, 0.2192], ["Ga", 0.3333, 0.6667, 0.2192], ["Ga", 0.3333, 0.1667, 0.2192], ["Ga", 0.5, 0.5, 0.2192], ["Ga", 0.6667, 0.8333, 0.2192], ["Ga", 0.5, 0.0, 0.2192], ["Ga", 0.6667, 0.3333, 0.2192], ["Ga", 0.8333, 0.6667, 0.2192], ["Ga", 0.8333, 0.1667, 0.2192], ["N", 0.1667, 0.6667, 0.2327], ["N", 0.3333, 1.0, 0.2327], ["N", 0.1667, 0.1667, 0.2327], ["N", 0.3333, 0.5, 0.2327], ["N", 0.5, 0.8333, 0.2327], ["N", 0.5, 0.3333, 0.2327], ["N", 0.6667, 0.6667, 0.2327], ["N", 0.8333, 1.0, 0.2327], ["N", 0.6667, 0.1667, 0.2327], ["N", 0.8333, 0.5, 0.2327], ["N", 0.0, 0.8333, 0.2327], ["N", 1.0, 0.3333, 0.2327], ["H", 0.3333, 1.0, 0.2543], ["H", 0.1667, 0.1667, 0.2543], ["H", 0.3333, 0.5, 0.2543], ["H", 0.5, 0.8333, 0.2543], ["H", 0.6667, 0.6667, 0.2543], ["H", 0.6667, 0.1667, 0.2543], ["H", 0.8333, 0.5, 0.2543], ["H", 0.0, 0.8333, 0.2543], ["H", 1.0, 0.3333, 0.2543], ["O", 0.3316, 0.1486, 0.6313], ["Y", 0.7736, 0.9142, 0.6606], ["O", 0.0411, 0.1512, 0.913], ["O", 0.7815, 0.5758, 0.9342], ["O", 0.8285, 0.7548, 0.6826], ["O", 0.9609, 0.5182, 0.8174], ["O", 0.6127, 0.8602, 0.7946], ["O", 0.9988, 0.3477, 0.6732], ["O", 0.0887, 0.9241, 0.7076], ["O", 0.1431, 0.8382, 0.9602], ["O", 0.2769, 0.6088, 0.815], ["O", 0.1801, 0.0763, 0.853], ["O", 0.4802, 0.5655, 0.8253], ["Y", 0.0526, 0.9798, 0.9413], ["O", 0.5898, 0.6809, 0.7357], ["Y", 0.8215, 0.0767, 0.776], ["O", 0.3582, 0.5004, 0.7797], ["O", 0.6794, 0.3676, 0.6316], ["Y", 0.8908, 0.8263, 0.7245], ["O", 0.4097, 0.0884, 0.7499], ["O", 0.2905, 0.1362, 0.9572], ["Y", 0.0314, 0.6599, 0.9294], ["O", 0.2441, 0.5055, 0.9178], ["O", 0.1315, 0.3202, 0.6307], ["Y", 0.0344, 0.8416, 0.6601], ["Y", 0.63, 0.6706, 0.9311], ["Y", 0.7009, 0.5407, 0.6619], ["O", 0.0457, 0.1937, 0.7718], ["O", 0.6443, 0.9882, 0.7373], ["O", 0.4493, 0.2108, 0.8582], ["O", 0.2323, 0.361, 0.8238], ["P", 0.3072, 0.101, 0.8705], ["P", 0.8965, 0.055, 0.8992], ["O", 0.5565, 0.3356, 0.7701], ["P", 0.8865, 0.4823, 0.8465], ["O", 0.8482, 0.9952, 0.7126], ["O", 0.0256, 0.7813, 0.7679], ["Y", 0.4012, 0.679, 0.7194], ["O", 0.6968, 0.1721, 0.7871], ["P", 0.4413, 0.5977, 0.649], ["O", 0.8345, 0.1628, 0.9607], ["Y", 0.3363, 0.346, 0.9298], ["O", 0.3906, 0.8233, 0.6919], ["P", 0.3273, 0.6567, 0.9059], ["O", 0.9522, 0.6154, 0.8652], ["O", 0.8491, 0.2191, 0.7249], ["Y", 0.3587, 0.8274, 0.846], ["Y", 0.714, 0.9001, 0.8381], ["O", 0.5416, 0.0611, 0.9082], ["Y", 0.4887, 0.9675, 0.777], ["O", 0.8893, 0.0588, 0.8172], ["Y", 0.5805, 0.4983, 0.8612], ["O", 0.1512, 0.7887, 0.6283], ["O", 0.9513, 0.501, 0.7579], ["Y", 0.1508, 0.6645, 0.7811], ["O", 0.2964, 0.9551, 0.8729], ["O", 0.1934, 0.4944, 0.7282], ["O", 0.8979, 0.8509, 0.9724], ["O", 0.6669, 0.3343, 0.9562], ["P", 0.3967, 0.0857, 0.651], ["O", 0.9069, 0.0025, 0.8703], ["O", 0.7033, 0.057, 0.6847], ["O", 0.0464, 0.4925, 0.6298], ["Y", 0.2432, 0.7113, 0.659], ["Y", 0.6508, 0.1879, 0.8727], ["O", 0.376, 0.286, 0.7323], ["P", 0.9168, 0.7825, 0.7877], ["O", 0.4644, 0.4883, 0.6324], ["O", 0.8468, 0.6731, 0.6317], ["O", 0.0455, 0.5176, 0.9617], ["O", 0.7279, 0.4327, 0.8393], ["O", 0.3072, 0.8629, 0.805], ["Y", 0.7708, 0.3953, 0.7857], ["O", 0.3269, 0.6552, 0.8738], ["O", 0.87, 0.4199, 0.9209], ["Y", 0.6011, 0.6658, 0.7783], ["O", 0.0374, 0.8446, 0.9084], ["Y", 0.0055, 0.3304, 0.9357], ["O", 0.6258, 0.8139, 0.963], ["O", 0.4827, 0.0348, 0.6331], ["O", 0.4788, 0.7429, 0.9169], ["O", 0.87, 0.2305, 0.6305], ["Y", 0.3462, 0.9853, 0.9284], ["P", 0.0175, 0.3481, 0.6418], ["Y", 0.2157, 0.3321, 0.7476], ["O", 0.4777, 0.9824, 0.9624], ["O", 0.5789, 0.9806, 0.8504], ["O", 0.7887, 0.4368, 0.6876], ["P", 0.7588, 0.0682, 0.7151], ["O", 0.8795, 0.3565, 0.861], ["P", 0.733, 0.4177, 0.9287], ["O", 0.7379, 0.7201, 0.8599], ["Y", 0.6491, 0.992, 0.937], ["O", 0.6765, 0.9319, 0.6248], ["O", 0.6375, 0.3591, 0.9032], ["Y", 0.715, 0.25, 0.664], ["Y", 0.9665, 0.8257, 0.8643], ["O", 0.5854, 0.6935, 0.6618], ["O", 0.4926, 0.4955, 0.9594], ["O", 0.2963, 0.1933, 0.7804], ["Y", 0.1126, 0.1381, 0.8114], ["O", 0.9688, 0.9723, 0.6347], ["O", 0.8164, 0.1354, 0.8997], ["Y", 0.2756, 0.9101, 0.7149], ["O", 0.7882, 0.6339, 0.7915], ["O", 0.2966, 0.1427, 0.9016], ["P", 0.3305, 0.5053, 0.8123], ["O", 0.4959, 0.5025, 0.901], ["O", 0.2782, 0.9643, 0.6675], ["P", 0.4127, 0.2271, 0.7583], ["O", 0.9835, 0.8569, 0.8155], ["O", 0.8519, 0.8613, 0.7718], ["O", 0.3205, 0.787, 0.7497], ["O", 0.0972, 0.6831, 0.6915], ["O", 0.161, 0.308, 0.9606], ["O", 0.819, 0.9267, 0.9193], ["O", 0.3902, 0.6724, 0.6278], ["Y", 0.9843, 0.4719, 0.7131], ["O", 0.2517, 0.7383, 0.9159], ["O", 0.3336, 0.5479, 0.6725], ["O", 0.495, 0.1875, 0.6731]]}, "definitions": "The barrier for holes is the channel's valence edge less the insulator's, and that for electrons is the insulator's conduction edge less the channel's. By our own rule, the glass's valence edge passes over one filled level for every 20 anions, which in oxides usually puts it 0.2 to 0.7 eV under the highest, and with nitrogen can put it further. Its conduction edge passes over up to as many empty levels that are spread over fewer than ten atoms.", "run_times": ["r²SCAN and HSE06 on the channel's crystal (4 atoms): 11 s on 16 vCPUs (Intel Xeon).", "melt, quench and vibrations of the glass with PET-MAD, 6 runs (101 atoms): 1,452 to 2,289 s each on 4 vCPUs (AMD EPYC).", "r²SCAN relaxation of the glass in the DFT code, 6 runs (101 atoms): 129 to 437 s each on 16 vCPUs (AMD EPYC).", "levels of the glass in the DFT code, once with HSE06 and twice with dielectric-dependent PBE0, 6 runs (101 atoms): 184 to 382 s each on 16 vCPUs (AMD EPYC).", "melt and quench of the insulator on the channel with PET-MAD, 10 runs (289 atoms): 930 to 1,934 s each on 16 vCPUs (AMD EPYC, Intel Xeon).", "r²SCAN relaxation of the stack in the DFT code, 10 runs (379 atoms): 433 to 1,016 s each on 16 vCPUs (AMD EPYC, Intel Xeon)."]}